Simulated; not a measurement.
{"formula": "KSb3O5", "space_group": "P2_1/c", "property": "Bader charges", "method": {"name": "r²SCAN, with Bader's analysis of the density", "program": "our DFT code", "known_error": "In our tests on over 100 crystals, our DFT code's and VASP's mean charges of an element differed by 0.01 e in the median, and by about 0.3 e at most, in perchlorates, where our DFT code's match a calculation with all the electrons."}, "notes": ["A Bader charge is not an oxidation state: in a salt it's usually smaller, and in an alloy it also counts how the atoms share the space.", "Our own script averages the atoms' charges, and gives any maximum of the density on a bond between two like atoms of a non-metal or metalloid to those atoms.", "The values leave out spin–orbit coupling.", "The remaining notes are on the crystal's structure and ground state.", "The gap in r²SCAN is typically 20 to 30% too narrow, by our tests."], "values": {"mean_charges_e": {"K": 0.87, "Sb": 1.89, "O": -1.31}, "mean_basin_volumes_Å3": {"K": 20.7, "Sb": 23.3, "O": 16.2}}, "structure": {"cell": {"a": 7.051, "b": 14.024, "c": 8.05, "beta": 120.36}, "sites": [["K", "4e", 0.0523, 0.2406, 0.45], ["Sb", "4e", 0.0146, 0.0147, 0.7108], ["Sb", "4e", 0.4599, 0.6019, 0.1364], ["Sb", "4e", 0.4893, 0.6439, 0.5747], ["O", "4e", 0.1775, 0.6312, 0.8953], ["O", "4e", 0.196, 0.0384, 0.5909], ["O", "4e", 0.254, 0.0984, 0.9325], ["O", "4e", 0.3361, 0.6562, 0.2889], ["O", "4e", 0.3917, 0.2252, 0.3623]], "relaxed_in": "r²SCAN", "starting_structure": "a measured one from the Crystallography Open Database"}, "ground_state": {"method": "r²SCAN", "program": "our DFT code", "energy_above_hull_meV_per_atom": 0, "magnetic_order": "none"}, "run_times": {"this_property": ["Our DFT code, r²SCAN single point with Bader charges (36 atoms, 60 k-points): 33 s on 16 vCPUs (AMD EPYC)."]}}